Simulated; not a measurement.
{"formula": "Rb3B6O10Cl", "space_group": "R3m", "property": "relaxed structure and formation energy", "method": {"name": "r²SCAN", "program": "dft", "known_error": "On oxides and halides in our tests, it missed measured formation enthalpies by 0.07 eV per atom and volumes by 1% on average. Its competing phases and elements may have used any of our builds. Put on one zero, their energies agreed within 0.13 meV per atom in nine of ten, but about one magnetic run in fifty ended in another state."}, "notes": ["A learned potential took the relaxation's first steps, and DFT finished it. No distortion of lower symmetry was looked for, except any that an order of spins or orbitals brings, so the crystal may be unstable against one.", "The hull is built from a list of measured and predicted phases of these elements, in the same method. Most of those were relaxed by a learned potential and then loosely by DFT, which in a few left the potential's cell as it was.", "A label such as B1 counts that element's sites, in the structure's order.", "The formation energy is relative to bcc Rb, α-rhombohedral B, O₂ molecules and Cl₂ molecules.", "Our list of phases has no other structure of this formula, so none was compared.", "The gap in r²SCAN is typically 20 to 30% too narrow, by our tests."], "structure": {"cell": {"a": 10.257, "c": 9.06}, "sites": [["Rb", "9b", 0.156, 0.844, 0], ["B", "9b", 0.1474, 0.8526, 0.5588], ["B", "9b", 0.2461, 0.7539, 0.3442], ["O", "3a", 0, 0, 0.6798], ["O", "9b", 0.2176, 0.7824, 0.4947], ["O", "18c", 0.1045, 0.4373, 0.2643], ["Cl", "3a", 0, 0, 0.2115]], "relaxed_in": "r²SCAN", "before_relaxation": {"source": "a guess, made by putting other elements into another crystal's structure, and relaxing or resizing it with learned potentials", "space_group": "R3m", "cell": {"a": 10.237, "c": 9.136}, "sites": [["Rb", "9b", 0.1562, 0.8438, 0], ["B", "9b", 0.1475, 0.8525, 0.5572], ["B", "9b", 0.2459, 0.7541, 0.3424], ["O", "3a", 0, 0, 0.6778], ["O", "9b", 0.2173, 0.7827, 0.4915], ["O", "18c", 0.1042, 0.437, 0.2626], ["Cl", "3a", 0, 0, 0.2058]]}}, "values": {"formation_energy_eV_per_atom": -2.544, "energy_above_hull_meV_per_atom": 4, "cohesive_energy_eV_per_atom": 6.0, "band_gap_eV": 6.04, "gap_is_direct": true, "least_direct_gap_eV": 6.04, "density_g_per_cm3": 3.12, "volume_Å3_per_atom": 13.76, "magnetic_order": "none", "dimensions_of_bonding": 3, "is_polar": true, "nearest_neighbours_Å": {"B–O": 1.36, "Rb–O": 2.85, "Rb–Cl": 3.34}, "neighbours": {"Rb": "6 O (2 at 2.85, 2 at 2.89 and 2 at 2.94 Å) and 2 Cl at 3.34 and 3.37 Å", "B1": "3 O (2 at 1.36 and 1 at 1.38 Å)", "B2": "4 O (3 at 1.46 and 1 at 1.55 Å)", "O1": "3 B at 1.55 Å", "O2 and O3": "2 B at 1.36 to 1.46 Å (127 to 135° apart) and 2 Rb at 2.85 to 2.94 Å", "Cl": "6 Rb (3 at 3.34 and 3 at 3.37 Å)"}, "shortest_distances_of_other_pairs_Å": {"Rb–B": 3.22}, "lowest_mixture_of_other_formulas": [{"formula": "RbB3O5", "space_group": "P2_12_12_1", "share_of_atoms": 0.9, "formation_energy_eV_per_atom": -2.583, "structure_is_from": "the Materials Project"}, {"formula": "RbCl", "space_group": "Fm-3m", "share_of_atoms": 0.1, "formation_energy_eV_per_atom": -2.225, "structure_is_from": "the Materials Project"}], "energy_above_that_mixture_meV_per_atom": 4}, "notes_on_the_results": {"notes": ["Through its 3 O, B1 shares corners with 3 B (B–O–B 127 to 135°). Through its 4 O, B2 shares corners with 5 B (B–O–B 120 to 135°). That count leaves out Rb and Cl.", "The relaxed crystal is itself among the listed phases, one built by analogy with a form of K₃B₆O₁₀Cl.", "No moments survive from a start with parallel spins.", "The band gap is direct, at Γ. The valence bands are as high at a point near k = (0.11, 0.05, 0.03), to within 0.01 eV. Here k is in the reciprocal axes of the conventional cell."]}, "run_times": {"relaxation_and_ground_state": ["The learned potential PET-MAD, first guess at the structure, which DFT may not use (20 atoms): 23 s on 4 vCPUs (AMD EPYC).", "r²SCAN single point, 2 runs (20 atoms): 16 s (175 k-points) and 17 s (54 k-points, spin-polarised) on 4 vCPUs (Intel Xeon).", "r²SCAN relaxation (20 atoms, 54 k-points, 5 steps): 5 s on 16 vCPUs (AMD EPYC).", "r²SCAN single point with band energies (20 atoms, 54 k-points, bands at 39 k-points): 13 s on 16 vCPUs (Intel Xeon).", "r²SCAN single point with band energies, 2 runs (20 atoms, 54 k-points): 14 s (bands at 15 k-points) and 24 s (bands at 4 k-points) on 4 vCPUs (Intel Xeon).", "Together these used 11 vCPU-minutes."]}}